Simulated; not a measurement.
{"formula": "MgPd2Au", "space_group": "P4/mmm", "property": "electric field gradients and quadrupole couplings", "method": {"name": "r²SCAN", "program": "our DFT code", "known_error": "These runs use's own PAW data, which differ from the ground state's."}, "notes": ["The gradients are for atoms at rest. Vzz is the tensor's principal value of largest size. A coupling is the size of eQVzz/h, for the isotope's tabulated quadrupole moment Q (Stone, IAEA, INDC(NDS)-0833, 2021).", "Spin–orbit coupling is left out, which can move the gradients at and beside Au. In our tests it moved some heavy elements' by next to nothing, and Bi's in Bi₂Se₃ by over half."], "caution": "Some of these results are doubtful; see the notes after them.", "values": {"sites": {"Mg": {"Vzz_1e21_V_per_m2": -0.34, "asymmetry": 0.0, "isotope": "25Mg", "quadrupole_coupling_size_MHz": 1.66, "highest_NQR_line_MHz": 0.497}, "Pd": {"Vzz_1e21_V_per_m2": -5.59, "asymmetry": 0.34, "isotope": "105Pd", "quadrupole_coupling_size_MHz": 89.2, "highest_NQR_line_MHz": 26.2}, "Au": {"Vzz_1e21_V_per_m2": -10.2, "asymmetry": 0.0, "Vzz_axis": "along c", "isotope": "197Au", "quadrupole_coupling_size_MHz": 135, "highest_NQR_line_MHz": 67.7}}}, "structure": {"cell": {"a": 4.065, "c": 3.828}, "sites": [["Mg", "1a", 0, 0, 0], ["Pd", "2e", 0, 0.5, 0.5], ["Au", "1c", 0.5, 0.5, 0]], "relaxed_in": "r²SCAN", "starting_structure": "a calculated one from the Alexandria database"}, "ground_state": {"method": "r²SCAN", "program": "our DFT code", "energy_above_hull_meV_per_atom": 0, "magnetic_order": "none"}, "notes_on_the_results": {"notes": ["By Löwdin's projections in our DFT code, Au's d orbitals hold 9.77 electrons, and dxy + dx²−y² − (dxz + dyz)/2 − dz² is +0.02, with z along the axis of Vzz. These counts move charge from anions to cations, so they compare only between sites with like neighbours, and to about 0.03 electron. A positive imbalance makes Vzz more positive, but uneven p orbitals, which aren't counted, often outweigh it.", "The gradient at Pd is what is left of large parts that cancel. In our repeats of gradients over 0.3 × 10²¹ V/m² that passed our other checks, our DFT code's and VASP's sizes differed by over a quarter at 3 of 36 sites of Pd.", "The gradient at Au is less sure than the known error says. Those of linear gold(I) were 11 to 38% too small, and those of square-planar gold(III) up to 1.9 mm/s off, most of all where the measured one is near zero.", "At Mg and Pd, a coarser mesh of k-points may change the gradient by up to a quarter, or by 0.04 × 10²¹ V/m² where it is small."]}, "run_times": {"this_property": ["Our DFT code, r²SCAN single point with electric field gradients (4 atoms, 15,680 k-points): 2.2 min on 4 vCPUs (Intel Xeon).", "Our DFT code, r²SCAN single point with electric field gradients on a coarser k-mesh as a check (4 atoms, 5,880 k-points): 55 s on 4 vCPUs (Intel Xeon).", "Our DFT code, r²SCAN single point (4 atoms, 3,072 k-points): 22 s on 4 vCPUs (AMD EPYC).", "Together these used 14 vCPU-minutes."]}}